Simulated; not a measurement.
{"material": "amorphous Al₀.₆Hf₀.₄O₁.₂₄N₀.₃₁ on SiGe₃", "family": "amorphous insulators on silicon, germanium and other cubic channels", "design": {"channel": "SiGe3", "host": "Al", "guest": "Hf", "share": 0.4, "nitrogen": 0.2}, "what": "one periodic stack of amorphous Al₀.₆Hf₀.₄O₁.₂₄N₀.₃₁ and SiGe₃(001), with two interfaces", "formula": "Al33Hf22Ge64N21O78Si24", "method": "A stack is periodic, with two abrupt interfaces on SiGe₃(001), and has no native oxide, interlayer, hydrogen or fixed charge. The insulator has just enough extra anions to take the electrons of the faces' cut bonds. The channel is an unstrained, ordered cell of eight atoms, and not a random alloy. The insulator was melted and quenched between the faces by the learned potential PET-MAD, with every mass set to 25 u, under restraints that keep the channel whole, its back bonds free of anions, the anions apart and the film unpolarised. Then r²SCAN relaxed it for up to about eight steps at one k-point, with the channel's inner planes held, and lined up the two sides by the potentials at their atoms. The insulator's edges are medians over 6 cells of the glass alone, which PET-MAD quenched and r²SCAN relaxed. They are from PBE0 with 1/ε∞ of exact exchange, in one snapshot of PET-MAD's zero-point and 300 K vibrations. The channel's edges are HSE06's at r²SCAN's lattice, with the valence edge raised as spin–orbit coupling raises r²SCAN's. The code is our DFT code, but for the channel's lattice and spin–orbit shift and the glass's ε∞, which are VASP's.", "check_against_measurements": {"summary": "This method failed its check, against internal photoemission from one group on 12 channels and photoemission from seven groups on silicon. Between channels, a change in the insulator's conduction edge over the channel's valence edge was 0.68 eV off (root mean square), where 0.5 was allowed and predicting no change gives 0.70. A change of insulator was 0.69 eV off for electrons, against 0.64, and 0.87 for holes, against 0.92. Without silica, both were about twice as far off as predicting no change. Against internal photoemission, the conduction edges of insulators other than silica lay 0.5 eV too low on silicon, on average, and 0.5 eV too high on germanium. Barriers for holes were 0.7 eV too high on average, and Al₂O₃'s and HfO₂'s on silicon 0.9 to 2.3 eV too high. Nine of the alloy channels weren't compared, SiGe among them. The channel's gap, which the barrier for electrons subtracts, is unchecked, as are the density, the permittivity and the bonds.", "properties": {}}, "caveats": ["The potential feels no long-range field, and it sets where the ions near the interface end up, and so the interface's dipole. Melting eight pairs again in r²SCAN moved their mean barriers by up to 0.7 eV, and the standard errors leave that out.", "A stack has a gap if r²SCAN gives it over 0.3 eV at its one k-point. The others are averaged in, and the mean is unsound if they are the majority.", "By our own rule, a cell is partly crystallised if its cations' strongest Bragg peak is over half a perfect crystal's. Glassy ones have 0.15 to 0.4 of it, and some lie between.", "The hybrid's gaps of these glasses can miss those of real films by about 2 eV either way. Silica's is 9.9 eV against a measured 8.9 (Afanas'ev and Stesmans, 2000)."], "this_stack": {"electron_barrier_ev": 1.951, "hole_barrier_ev": 2.734, "r2scan_gap_at_one_k_point_ev": 0.367}, "mean_of_all_stacks": {"electron_barrier_ev": 2.036, "hole_barrier_ev": 2.65, "percent_with_a_gap": 90.0}, "partly_crystallised": false, "strongest_bragg_peak_of_the_cations": 0.187, "mean_atom_of_the_channel_faces": {"bonds_to_insulator_anions": 1.875, "bonds_to_insulator_cations": 0.125, "bonds_along_the_face": 0.125, "share_with_under_four_bonds": 0.062}, "largest_force_left_ev_angstrom": 0.071, "quench_ps": 13.8, "structure_from_learned_potential": {"lattice_angstrom": [[11.229, 0.0, 0.0], [0.0, 11.229, 0.0], [0.0, 0.0, 32.256]], "sites_fractional": [["Ge", 0.0226, 0.0245, 0.4381], ["Ge", 0.2114, 0.2522, 0.4361], ["Ge", 0.9726, 0.4767, 0.4279], ["Ge", 0.3177, 0.8153, 0.4333], ["Ge", 0.4697, 0.9761, 0.4224], ["Ge", 0.7779, 0.2783, 0.4376], ["Ge", 0.5325, 0.5337, 0.4397], ["Ge", 0.7225, 0.75, 0.421], ["Ge", 0.3599, 0.1387, 0.3917], ["Ge", 0.372, 0.6239, 0.3963], ["Ge", 0.8709, 0.1238, 0.3928], ["Ge", 0.8682, 0.6241, 0.3865], ["Si", 0.1146, 0.3743, 0.3849], ["Si", 0.1352, 0.8804, 0.396], ["Si", 0.6321, 0.3842, 0.3938], ["Si", 0.615, 0.8844, 0.3796], ["Si", 0.2471, 0.0024, 0.3489], ["Si", 0.2477, 0.5008, 0.3496], ["Si", 0.7526, 0.0042, 0.3467], ["Si", 0.7458, 0.4977, 0.3465], ["Ge", 0.9953, 0.2434, 0.3464], ["Ge", 0.007, 0.7551, 0.3509], ["Ge", 0.5024, 0.2567, 0.3512], ["Ge", 0.4926, 0.7427, 0.3462], ["Ge", 0.1264, 0.1236, 0.3046], ["Ge", 0.3736, 0.3764, 0.3046], ["Ge", 0.1264, 0.6236, 0.3046], ["Ge", 0.3736, 0.8764, 0.3046], ["Ge", 0.6264, 0.1236, 0.3046], ["Ge", 0.8736, 0.3764, 0.3046], ["Ge", 0.6264, 0.6236, 0.3046], ["Ge", 0.8736, 0.8764, 0.3046], ["Ge", 0.0014, 0.9986, 0.2601], ["Ge", 0.2486, 0.2514, 0.2601], ["Ge", 0.0014, 0.4986, 0.2601], ["Ge", 0.2486, 0.7514, 0.2601], ["Ge", 0.5014, 0.9986, 0.2601], ["Ge", 0.7486, 0.2514, 0.2601], ["Ge", 0.5014, 0.4986, 0.2601], ["Ge", 0.7486, 0.7514, 0.2601], ["Ge", 0.3736, 0.1236, 0.2166], ["Ge", 0.3736, 0.6236, 0.2166], ["Ge", 0.8736, 0.1236, 0.2166], ["Ge", 0.8736, 0.6236, 0.2166], ["Si", 0.1264, 0.3764, 0.2166], ["Si", 0.1264, 0.8764, 0.2166], ["Si", 0.6264, 0.3764, 0.2166], ["Si", 0.6264, 0.8764, 0.2166], ["Si", 0.2486, 0.9986, 0.1741], ["Si", 0.2486, 0.4986, 0.1741], ["Si", 0.7486, 0.9986, 0.1741], ["Si", 0.7486, 0.4986, 0.1741], ["Ge", 0.0014, 0.2514, 0.1741], ["Ge", 0.0014, 0.7514, 0.1741], ["Ge", 0.5014, 0.2514, 0.1741], ["Ge", 0.5014, 0.7514, 0.1741], ["Ge", 0.1264, 0.1236, 0.1305], ["Ge", 0.3736, 0.3764, 0.1305], ["Ge", 0.1264, 0.6236, 0.1305], ["Ge", 0.3736, 0.8764, 0.1305], ["Ge", 0.6264, 0.1236, 0.1305], ["Ge", 0.8736, 0.3764, 0.1305], ["Ge", 0.6264, 0.6236, 0.1305], ["Ge", 0.8736, 0.8764, 0.1305], ["Ge", 0.0, 0.0001, 0.0888], ["Ge", 0.2492, 0.2589, 0.0832], ["Ge", 0.0017, 0.5006, 0.0802], ["Ge", 0.2514, 0.7472, 0.0838], ["Ge", 0.4997, 0.9962, 0.0849], ["Ge", 0.7546, 0.2524, 0.0858], ["Ge", 0.5026, 0.4979, 0.0848], ["Ge", 0.7501, 0.7495, 0.0845], ["Ge", 0.3799, 0.1314, 0.0416], ["Ge", 0.3549, 0.5952, 0.0392], ["Ge", 0.8796, 0.1227, 0.0442], ["Ge", 0.8757, 0.6372, 0.0352], ["Si", 0.1241, 0.3716, 0.034], ["Si", 0.12, 0.8833, 0.0453], ["Si", 0.6441, 0.3849, 0.0419], ["Si", 0.6243, 0.8716, 0.041], ["Si", 0.23, 0.0207, 0.0052], ["Si", 0.1869, 0.4785, 0.9725], ["Si", 0.7486, 0.0045, 0.0035], ["Si", 0.7388, 0.5226, 0.9925], ["Ge", 0.0171, 0.2127, 0.9921], ["Ge", 0.9633, 0.8177, 0.9941], ["Ge", 0.5537, 0.2224, 0.0036], ["Ge", 0.5138, 0.7095, 0.0007], ["Hf", 0.576, 0.9651, 0.5939], ["O", 0.2952, 0.9368, 0.9702], ["O", 0.6677, 0.8117, 0.7996], ["O", 0.9044, 0.4162, 0.67], ["O", 0.2814, 0.3595, 0.4662], ["O", 0.438, 0.7362, 0.9466], ["Hf", 0.5011, 0.2539, 0.8305], ["N", 0.0779, 0.3581, 0.6025], ["O", 0.1983, 0.074, 0.6605], ["Al", 0.1693, 0.6669, 0.7488], ["O", 0.2592, 0.7843, 0.5788], ["N", 0.3187, 0.4512, 0.9494], ["O", 0.9251, 0.956, 0.5959], ["O", 0.1138, 0.536, 0.7282], ["O", 0.3038, 0.3772, 0.7641], ["O", 0.6234, 0.2948, 0.5454], ["Al", 0.9796, 0.1786, 0.7592], ["Hf", 0.9619, 0.3573, 0.5557], ["N", 0.7712, 0.7139, 0.7136], ["N", 0.3972, 0.1916, 0.6953], ["Hf", 0.4707, 0.2223, 0.5746], ["Hf", 0.7233, 0.634, 0.7742], ["O", 0.4975, 0.9815, 0.9141], ["Hf", 0.5986, 0.1177, 0.9191], ["N", 0.8444, 0.9223, 0.973], ["O", 0.0791, 0.7903, 0.7391], ["O", 0.4062, 0.2666, 0.8802], ["O", 0.9567, 0.1298, 0.8119], ["Hf", 0.1187, 0.943, 0.6991], ["Al", 0.7765, 0.9243, 0.7965], ["Al", 0.1582, 0.3874, 0.7383], ["N", 0.6127, 0.6695, 0.453], ["O", 0.8363, 0.1762, 0.6378], ["Al", 0.2467, 0.535, 0.6795], ["Hf", 0.7811, 0.5678, 0.6764], ["O", 0.4882, 0.4792, 0.4883], ["Al", 0.3894, 0.8844, 0.9313], ["Al", 0.5139, 0.7807, 0.8036], ["O", 0.0562, 0.3062, 0.7626], ["O", 0.5496, 0.1322, 0.6238], ["O", 0.5156, 0.9963, 0.4734], ["O", 0.4877, 0.436, 0.8216], ["O", 0.0803, 0.7536, 0.8581], ["O", 0.2865, 0.9634, 0.7329], ["O", 0.9469, 0.5766, 0.8871], ["O", 0.5187, 0.8192, 0.6938], ["Al", 0.3984, 0.2489, 0.7491], ["O", 0.379, 0.5689, 0.6502], ["O", 0.1811, 0.8593, 0.6455], ["O", 0.7749, 0.8345, 0.4636], ["Hf", 0.2641, 0.7834, 0.8423], ["N", 0.8832, 0.3811, 0.4595], ["O", 0.7218, 0.5891, 0.5285], ["O", 0.2882, 0.1969, 0.6068], ["Hf", 0.6868, 0.1403, 0.751], ["Hf", 0.49, 0.6419, 0.6962], ["O", 0.8146, 0.9274, 0.743], ["O", 0.6621, 0.2982, 0.6885], ["Hf", 0.8692, 0.6156, 0.5671], ["O", 0.5363, 0.5202, 0.5742], ["Al", 0.5535, 0.5496, 0.8551], ["Hf", 0.3901, 0.5392, 0.781], ["O", 0.9526, 0.858, 0.6798], ["O", 0.8929, 0.3102, 0.888], ["N", 0.9882, 0.0265, 0.8871], ["Al", 0.8045, 0.0518, 0.6084], ["Al", 0.4269, 0.3656, 0.9219], ["N", 0.1197, 0.1384, 0.4607], ["O", 0.2687, 0.8927, 0.8945], ["Al", 0.737, 0.1775, 0.5277], ["N", 0.9966, 0.5277, 0.5372], ["Al", 0.9214, 0.44, 0.9172], ["Al", 0.8257, 0.2742, 0.6776], ["O", 0.5549, 0.8436, 0.5419], ["O", 0.8069, 0.4648, 0.9534], ["O", 0.1067, 0.7555, 0.5127], ["Hf", 0.9081, 0.7174, 0.8479], ["Al", 0.2595, 0.2237, 0.6631], ["Al", 0.1526, 0.7288, 0.6172], ["O", 0.2663, 0.6507, 0.8906], ["O", 0.4121, 0.9492, 0.6354], ["O", 0.5273, 0.6646, 0.7624], ["O", 0.9166, 0.8902, 0.8167], ["O", 0.4797, 0.3402, 0.6276], ["Al", 0.2595, 0.7368, 0.5278], ["Al", 0.3448, 0.4435, 0.506], ["Hf", 0.4254, 0.9956, 0.6942], ["Al", 0.0528, 0.1281, 0.516], ["N", 0.3915, 0.8765, 0.8087], ["N", 0.195, 0.3697, 0.6812], ["Al", 0.4456, 0.939, 0.5163], ["Hf", 0.69, 0.8823, 0.6954], ["N", 0.7264, 0.9123, 0.635], ["Al", 0.612, 0.3911, 0.7316], ["Al", 0.8892, 0.8284, 0.6298], ["O", 0.6937, 0.58, 0.8333], ["Al", 0.9138, 0.7948, 0.7327], ["O", 0.8035, 0.438, 0.5773], ["O", 0.0697, 0.4659, 0.9387], ["O", 0.1164, 0.2637, 0.5316], ["N", 0.5965, 0.0365, 0.7125], ["O", 0.1274, 0.0157, 0.5543], ["Al", 0.6572, 0.4539, 0.5515], ["Hf", 0.0979, 0.6536, 0.9163], ["Al", 0.8615, 0.9297, 0.9154], ["O", 0.8991, 0.1932, 0.5333], ["Hf", 0.8456, 0.1628, 0.8628], ["O", 0.309, 0.6362, 0.7204], ["Hf", 0.1225, 0.9661, 0.9255], ["O", 0.6277, 0.6102, 0.9795], ["Hf", 0.6815, 0.7536, 0.5083], ["O", 0.3749, 0.1451, 0.7918], ["O", 0.3437, 0.3478, 0.5505], ["Al", 0.5324, 0.2344, 0.664], ["N", 0.1256, 0.0922, 0.9744], ["O", 0.7105, 0.1883, 0.4746], ["N", 0.4129, 0.0423, 0.5588], ["O", 0.7329, 0.485, 0.7394], ["O", 0.8145, 0.8086, 0.8857], ["N", 0.6128, 0.5561, 0.6608], ["O", 0.0123, 0.7518, 0.593], ["O", 0.8431, 0.2102, 0.7295], ["N", 0.0355, 0.8131, 0.9415], ["Hf", 0.2602, 0.994, 0.6027], ["Al", 0.0265, 0.9939, 0.8314], ["Hf", 0.9991, 0.8798, 0.5435], ["O", 0.841, 0.7808, 0.5399], ["O", 0.8382, 0.6684, 0.6286], ["O", 0.0761, 0.5736, 0.451], ["O", 0.8897, 0.6863, 0.7839], ["N", 0.6979, 0.0591, 0.5635], ["Al", 0.5003, 0.4956, 0.6242], ["O", 0.0448, 0.0637, 0.7321], ["O", 0.725, 0.0692, 0.8061], ["O", 0.3399, 0.8292, 0.4932], ["Al", 0.0605, 0.4303, 0.6508], ["O", 0.6456, 0.2168, 0.8638], ["O", 0.978, 0.9879, 0.4918], ["Al", 0.097, 0.5963, 0.5027], ["O", 0.2416, 0.6434, 0.7967], ["O", 0.7585, 0.0497, 0.9017], ["Al", 0.2055, 0.2996, 0.5743], ["O", 0.2576, 0.5807, 0.5146], ["O", 0.522, 0.2686, 0.9495], ["O", 0.4549, 0.6621, 0.8358], ["O", 0.4946, 0.5081, 0.9032], ["Al", 0.3729, 0.5959, 0.9274], ["O", 0.134, 0.5892, 0.6446], ["N", 0.5631, 0.2682, 0.7655], ["O", 0.4806, 0.4743, 0.728], ["N", 0.6545, 0.1061, 0.9802], ["O", 0.1846, 0.6265, 0.9713], ["Al", 0.3054, 0.9982, 0.7887], ["O", 0.1721, 0.9576, 0.8159]]}, "structure_after_r2scan": {"lattice_angstrom": [[11.229, 0.0, 0.0], [0.0, 11.229, 0.0], [0.0, 0.0, 32.256]], "sites_fractional": [["Ge", 0.0233, 0.0181, 0.4397], ["Ge", 0.2106, 0.2457, 0.4386], ["Ge", 0.9738, 0.4704, 0.4304], ["Ge", 0.3178, 0.8107, 0.4342], ["Ge", 0.4718, 0.9718, 0.4252], ["Ge", 0.7789, 0.2715, 0.4394], ["Ge", 0.532, 0.5261, 0.4416], ["Ge", 0.7211, 0.7441, 0.4243], ["Ge", 0.363, 0.1351, 0.3933], ["Ge", 0.3732, 0.6204, 0.3978], ["Ge", 0.8718, 0.1183, 0.3941], ["Ge", 0.8693, 0.6222, 0.3883], ["Si", 0.117, 0.3691, 0.3863], ["Si", 0.1354, 0.877, 0.3968], ["Si", 0.6322, 0.3803, 0.3955], ["Si", 0.6174, 0.8807, 0.3819], ["Si", 0.2471, 0.0023, 0.3499], ["Si", 0.2472, 0.4998, 0.3503], ["Si", 0.7514, 0.0021, 0.3473], ["Si", 0.7463, 0.4959, 0.3481], ["Ge", 0.9942, 0.2417, 0.3476], ["Ge", 0.0067, 0.7532, 0.351], ["Ge", 0.5025, 0.2556, 0.3515], ["Ge", 0.4927, 0.7418, 0.3475], ["Ge", 0.1264, 0.1236, 0.3046], ["Ge", 0.3736, 0.3764, 0.3046], ["Ge", 0.1264, 0.6236, 0.3046], ["Ge", 0.3736, 0.8764, 0.3046], ["Ge", 0.6264, 0.1236, 0.3046], ["Ge", 0.8736, 0.3764, 0.3046], ["Ge", 0.6264, 0.6236, 0.3046], ["Ge", 0.8736, 0.8764, 0.3046], ["Ge", 0.0014, 0.9986, 0.2601], ["Ge", 0.2486, 0.2514, 0.2601], ["Ge", 0.0014, 0.4986, 0.2601], ["Ge", 0.2486, 0.7514, 0.2601], ["Ge", 0.5014, 0.9986, 0.2601], ["Ge", 0.7486, 0.2514, 0.2601], ["Ge", 0.5014, 0.4986, 0.2601], ["Ge", 0.7486, 0.7514, 0.2601], ["Ge", 0.3736, 0.1236, 0.2166], ["Ge", 0.3736, 0.6236, 0.2166], ["Ge", 0.8736, 0.1236, 0.2166], ["Ge", 0.8736, 0.6236, 0.2166], ["Si", 0.1264, 0.3764, 0.2166], ["Si", 0.1264, 0.8764, 0.2166], ["Si", 0.6264, 0.3764, 0.2166], ["Si", 0.6264, 0.8764, 0.2166], ["Si", 0.2486, 0.9986, 0.1741], ["Si", 0.2486, 0.4986, 0.1741], ["Si", 0.7486, 0.9986, 0.1741], ["Si", 0.7486, 0.4986, 0.1741], ["Ge", 0.0014, 0.2514, 0.1741], ["Ge", 0.0014, 0.7514, 0.1741], ["Ge", 0.5014, 0.2514, 0.1741], ["Ge", 0.5014, 0.7514, 0.1741], ["Ge", 0.1264, 0.1236, 0.1305], ["Ge", 0.3736, 0.3764, 0.1305], ["Ge", 0.1264, 0.6236, 0.1305], ["Ge", 0.3736, 0.8764, 0.1305], ["Ge", 0.6264, 0.1236, 0.1305], ["Ge", 0.8736, 0.3764, 0.1305], ["Ge", 0.6264, 0.6236, 0.1305], ["Ge", 0.8736, 0.8764, 0.1305], ["Ge", 0.0036, 0.9982, 0.089], ["Ge", 0.2528, 0.2535, 0.0845], ["Ge", 0.0015, 0.5005, 0.0815], ["Ge", 0.2538, 0.7435, 0.0849], ["Ge", 0.501, 0.9934, 0.086], ["Ge", 0.7519, 0.2538, 0.0874], ["Ge", 0.5018, 0.4979, 0.0852], ["Ge", 0.7496, 0.7474, 0.085], ["Ge", 0.381, 0.1256, 0.0425], ["Ge", 0.3474, 0.5863, 0.0401], ["Ge", 0.8657, 0.1145, 0.0468], ["Ge", 0.8741, 0.6323, 0.036], ["Si", 0.1334, 0.3767, 0.0369], ["Si", 0.1218, 0.875, 0.0467], ["Si", 0.639, 0.3806, 0.0426], ["Si", 0.618, 0.8637, 0.0418], ["Si", 0.2325, 0.0119, 0.0084], ["Si", 0.1808, 0.4686, 0.9721], ["Si", 0.7425, 0.9937, 0.0054], ["Si", 0.7351, 0.5163, 0.9952], ["Ge", 0.0311, 0.1979, 0.0076], ["Ge", 0.9634, 0.8105, 0.9968], ["Ge", 0.5511, 0.2171, 0.0047], ["Ge", 0.5072, 0.6996, 0.0025], ["Hf", 0.5771, 0.9504, 0.5958], ["O", 0.2911, 0.9328, 0.9713], ["O", 0.6598, 0.8019, 0.8026], ["O", 0.905, 0.4009, 0.6736], ["O", 0.2741, 0.3504, 0.4711], ["O", 0.4308, 0.7269, 0.948], ["Hf", 0.4988, 0.2426, 0.832], ["N", 0.0799, 0.3418, 0.6063], ["O", 0.193, 0.06, 0.6644], ["Al", 0.1627, 0.6397, 0.7517], ["O", 0.2613, 0.7709, 0.5814], ["N", 0.3141, 0.4472, 0.9495], ["O", 0.9261, 0.9405, 0.5985], ["O", 0.0924, 0.5077, 0.7429], ["O", 0.3098, 0.3644, 0.7685], ["O", 0.6269, 0.2808, 0.5484], ["Al", 0.9819, 0.1513, 0.7607], ["Hf", 0.9667, 0.3428, 0.5584], ["N", 0.7662, 0.6982, 0.7158], ["N", 0.3954, 0.1765, 0.6978], ["Hf", 0.4732, 0.2081, 0.5768], ["Hf", 0.7183, 0.6247, 0.7749], ["O", 0.4912, 0.9719, 0.9172], ["Hf", 0.595, 0.1056, 0.9214], ["N", 0.8462, 0.9174, 0.9768], ["O", 0.0779, 0.7671, 0.7411], ["O", 0.3983, 0.2651, 0.8798], ["O", 0.9532, 0.1187, 0.8149], ["Hf", 0.1173, 0.9219, 0.7017], ["Al", 0.7681, 0.9139, 0.7983], ["Al", 0.1628, 0.3706, 0.742], ["N", 0.6142, 0.6593, 0.4561], ["O", 0.8373, 0.1574, 0.6417], ["Al", 0.2565, 0.5158, 0.6769], ["Hf", 0.7811, 0.5528, 0.6787], ["O", 0.4885, 0.4659, 0.4897], ["Al", 0.381, 0.8741, 0.932], ["Al", 0.5065, 0.7695, 0.8067], ["O", 0.0941, 0.249, 0.7593], ["O", 0.5499, 0.117, 0.6261], ["O", 0.516, 0.9905, 0.4766], ["O", 0.5046, 0.4258, 0.8234], ["O", 0.0644, 0.7374, 0.8598], ["O", 0.284, 0.9476, 0.7361], ["O", 0.9362, 0.5645, 0.8908], ["O", 0.5158, 0.8047, 0.6965], ["Al", 0.3962, 0.2322, 0.7517], ["O", 0.3846, 0.557, 0.6494], ["O", 0.1815, 0.8435, 0.648], ["O", 0.7739, 0.8257, 0.4678], ["Hf", 0.2469, 0.7738, 0.8432], ["N", 0.8871, 0.3718, 0.4621], ["O", 0.7253, 0.5741, 0.5305], ["O", 0.2888, 0.1819, 0.6102], ["Hf", 0.6863, 0.1297, 0.7513], ["Hf", 0.4878, 0.6271, 0.698], ["O", 0.8091, 0.9109, 0.7455], ["O", 0.6635, 0.2789, 0.6921], ["Hf", 0.872, 0.6009, 0.5694], ["O", 0.5421, 0.5053, 0.5759], ["Al", 0.565, 0.5399, 0.8575], ["Hf", 0.3934, 0.5253, 0.7845], ["O", 0.9498, 0.8381, 0.6822], ["O", 0.8831, 0.2963, 0.8911], ["N", 0.9836, 0.0173, 0.8905], ["Al", 0.8056, 0.0369, 0.6103], ["Al", 0.4228, 0.3585, 0.9224], ["N", 0.115, 0.1343, 0.4629], ["O", 0.2571, 0.8827, 0.897], ["Al", 0.7386, 0.1636, 0.5298], ["N", 0.0019, 0.5141, 0.5412], ["Al", 0.9141, 0.428, 0.9191], ["Al", 0.8284, 0.2584, 0.6805], ["O", 0.5533, 0.8303, 0.5443], ["O", 0.8035, 0.4542, 0.9569], ["O", 0.1078, 0.7423, 0.5163], ["Hf", 0.8844, 0.7017, 0.8513], ["Al", 0.2565, 0.2088, 0.6661], ["Al", 0.1533, 0.7149, 0.619], ["O", 0.2586, 0.6439, 0.8922], ["O", 0.4106, 0.9362, 0.638], ["O", 0.5224, 0.6555, 0.7644], ["O", 0.8998, 0.8815, 0.8239], ["O", 0.4819, 0.3259, 0.6305], ["Al", 0.2617, 0.7263, 0.53], ["Al", 0.347, 0.4323, 0.5091], ["Hf", 0.4224, 0.9793, 0.6967], ["Al", 0.0533, 0.1149, 0.5186], ["N", 0.3828, 0.8638, 0.8137], ["N", 0.1977, 0.3607, 0.6841], ["Al", 0.4455, 0.9274, 0.5184], ["Hf", 0.6878, 0.8678, 0.6971], ["N", 0.7252, 0.8976, 0.6369], ["Al", 0.6111, 0.3779, 0.7335], ["Al", 0.8892, 0.8127, 0.6315], ["O", 0.7088, 0.5802, 0.8382], ["Al", 0.9121, 0.7802, 0.7353], ["O", 0.8076, 0.4239, 0.5802], ["O", 0.0634, 0.4446, 0.94], ["O", 0.1185, 0.2485, 0.5356], ["N", 0.5941, 0.0213, 0.715], ["O", 0.1268, 0.0021, 0.5573], ["Al", 0.6627, 0.4392, 0.5532], ["Hf", 0.0869, 0.6446, 0.9173], ["Al", 0.8605, 0.9185, 0.9188], ["O", 0.9004, 0.1788, 0.5366], ["Hf", 0.8393, 0.1487, 0.8648], ["O", 0.2998, 0.608, 0.7212], ["Hf", 0.118, 0.96, 0.9289], ["O", 0.6245, 0.6045, 0.9821], ["Hf", 0.6822, 0.7401, 0.5113], ["O", 0.3723, 0.13, 0.7947], ["O", 0.346, 0.3358, 0.554], ["Al", 0.5315, 0.2176, 0.6663], ["N", 0.1224, 0.0871, 0.9804], ["O", 0.7131, 0.182, 0.477], ["N", 0.4122, 0.0295, 0.5616], ["O", 0.7317, 0.4711, 0.7432], ["O", 0.8077, 0.7928, 0.8933], ["N", 0.6128, 0.5391, 0.6643], ["O", 0.0124, 0.7371, 0.5956], ["O", 0.8488, 0.198, 0.7325], ["N", 0.0325, 0.8064, 0.9438], ["Hf", 0.2596, 0.981, 0.6051], ["Al", 0.0176, 0.9803, 0.8345], ["Hf", 0.9981, 0.8669, 0.545], ["O", 0.8411, 0.7668, 0.5432], ["O", 0.8372, 0.6532, 0.6311], ["O", 0.0777, 0.5645, 0.4543], ["O", 0.8815, 0.6842, 0.7857], ["N", 0.6986, 0.045, 0.5656], ["Al", 0.5063, 0.4797, 0.6256], ["O", 0.0275, 0.021, 0.738], ["O", 0.7204, 0.0612, 0.8072], ["O", 0.339, 0.8204, 0.4951], ["Al", 0.0603, 0.4164, 0.6541], ["O", 0.6399, 0.2039, 0.8669], ["O", 0.9808, 0.9764, 0.4937], ["Al", 0.101, 0.583, 0.506], ["O", 0.2469, 0.6325, 0.7988], ["O", 0.7554, 0.0372, 0.9054], ["Al", 0.2086, 0.2852, 0.5776], ["O", 0.2613, 0.5696, 0.5182], ["O", 0.5131, 0.2568, 0.9507], ["O", 0.4627, 0.6465, 0.8387], ["O", 0.4967, 0.4986, 0.9048], ["Al", 0.3721, 0.5879, 0.9257], ["O", 0.1342, 0.5754, 0.6482], ["N", 0.5608, 0.2539, 0.7674], ["O", 0.4825, 0.464, 0.731], ["N", 0.652, 0.1, 0.9828], ["O", 0.1645, 0.6143, 0.9736], ["Al", 0.2993, 0.9847, 0.7915], ["O", 0.1632, 0.9424, 0.8186]]}, "definitions": "The barrier for holes is the channel's valence edge less the insulator's, and that for electrons is the insulator's conduction edge less the channel's. By our own rule, the glass's valence edge passes over one filled level for every 20 anions, which in oxides usually puts it 0.2 to 0.7 eV under the highest, and with nitrogen can put it further. Its conduction edge passes over up to as many empty levels that are spread over fewer than ten atoms.", "run_times": ["r²SCAN and HSE06 on the channel's crystal in our DFT code (8 atoms): 227 s on 16 vCPUs (AMD EPYC).", "melt, quench and vibrations of the glass with PET-MAD, 6 runs (115 atoms): 997 to 3,422 s each on 4 vCPUs (AMD EPYC, Intel Xeon).", "r²SCAN relaxation of the glass in our DFT code, 6 runs (115 atoms): 173 to 514 s each on 16 vCPUs (AMD EPYC, Intel Xeon).", "levels of the glass in our DFT code, once with HSE06 and twice with dielectric-dependent PBE0, 6 runs (115 atoms): 279 to 672 s each on 16 vCPUs (AMD EPYC, Intel Xeon).", "melt and quench of the insulator on the channel with PET-MAD, 10 runs (242 atoms): 697 to 1,154 s each on 16 vCPUs (AMD EPYC, Intel Xeon).", "r²SCAN relaxation of the stack in our DFT code, 10 runs (242 atoms): 230 to 758 s each on 16 vCPUs (AMD EPYC, Intel Xeon)."]}